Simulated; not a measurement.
{"material": "amorphous Ge₃₂Si₂₆Ti₂₂Ta₂₀ oxide", "nominal_atomic_percent": {"Ge": 10.32, "O": 67.74, "Si": 8.39, "Ta": 6.45, "Ti": 7.1}, "how_its_cells_were_made": "The learned potential PET-MAD-S 1.6 cooled 6 melts of about 98 atoms (starting temperature 3600 to 4100 K) at 79 to 89 K/ps, with its pressure corrected to DFT's, to 45% of their starting temperature, and then to 300 K in a few ps. VASP, in r²SCAN+rVV10 without spin, then relaxed each glass's atoms and volume at 0 K. Springs kept the hot anions from pairing. So fast a quench leaves more disorder than a real glass has, and the composition may really crystallise or unmix.", "cell": "Number 2 of 6. One cell's values scatter about the glass's.", "atoms_in_the_cell": {"Ge": 10, "O": 65, "Si": 8, "Ta": 6, "Ti": 7}, "structure": {"method": "A learned potential's quench, last relaxed in r²SCAN+rVV10 by our DFT code.", "cubic_cell_side_angstrom": 11.202, "positions_angstrom": {"Ge": [[3.81, 5.33, 0.38], [11.12, 0.6, 7.26], [5.48, 7.94, 11.14], [4.37, 6.02, 6.14], [0.05, 0.98, 1.46], [0.3, 7.57, 8.6], [4.66, 1.85, 3.81], [9.23, 5.5, 8.4], [9.44, 0.21, 10.04], [5.02, 8.86, 5.72]], "O": [[10.4, 5.82, 0.74], [1.81, 9.9, 2.67], [4.82, 4.97, 1.8], [4.04, 6.97, 11.04], [9.08, 3.56, 6.1], [6.01, 2.01, 2.71], [10.82, 4.78, 7.92], [2.8, 10.53, 9.87], [2.18, 4.91, 0.8], [8.11, 5.74, 7.11], [1.79, 0.98, 1.45], [10.55, 0.0, 0.2], [8.7, 1.57, 3.75], [10.81, 0.2, 3.08], [5.22, 10.23, 6.78], [2.18, 4.11, 8.37], [6.43, 8.95, 4.59], [8.11, 10.27, 9.99], [9.81, 9.21, 4.77], [1.16, 9.87, 5.34], [10.84, 8.23, 2.26], [4.17, 4.49, 10.11], [3.84, 10.61, 1.11], [8.03, 7.14, 4.8], [2.88, 5.8, 3.31], [2.72, 8.91, 7.66], [4.56, 4.87, 7.42], [8.56, 4.77, 9.78], [1.45, 11.19, 7.76], [4.29, 2.52, 8.48], [1.14, 6.28, 9.43], [1.46, 4.36, 5.51], [8.96, 1.87, 10.13], [7.71, 10.86, 5.82], [10.83, 2.66, 1.47], [7.59, 4.28, 3.96], [0.69, 9.1, 9.34], [0.43, 7.64, 6.91], [0.5, 4.89, 2.91], [0.35, 3.88, 10.33], [5.15, 9.44, 10.39], [4.92, 0.81, 10.37], [5.38, 1.58, 5.37], [6.37, 2.92, 10.13], [5.75, 7.97, 1.68], [3.54, 8.81, 4.9], [10.0, 11.16, 8.41], [9.76, 7.12, 8.88], [3.8, 3.36, 3.7], [8.1, 3.33, 1.28], [3.55, 0.57, 3.44], [0.21, 2.31, 7.31], [11.07, 2.48, 4.47], [6.49, 1.14, 8.19], [5.11, 5.5, 4.57], [10.29, 0.39, 5.72], [10.37, 5.47, 5.08], [9.4, 8.3, 10.99], [5.37, 7.38, 6.61], [8.28, 8.7, 7.51], [2.72, 6.49, 5.95], [1.01, 7.6, 4.35], [8.14, 6.44, 2.16], [6.9, 7.52, 10.18], [8.28, 9.0, 2.32]], "Si": [[1.94, 9.93, 8.66], [3.78, 4.05, 8.59], [4.15, 10.66, 10.73], [5.52, 1.83, 9.29], [2.76, 11.1, 2.2], [10.16, 1.15, 4.3], [0.87, 4.71, 9.08], [4.19, 4.89, 3.33]], "Ta": [[0.37, 4.43, 1.08], [8.55, 5.26, 5.28], [7.15, 7.81, 2.94], [11.01, 3.61, 5.99], [0.34, 9.27, 3.74], [8.23, 9.03, 5.71]], "Ti": [[2.01, 8.36, 6.02], [6.25, 0.47, 6.52], [1.36, 5.74, 4.29], [9.57, 7.42, 1.32], [7.62, 2.79, 2.92], [8.03, 3.27, 10.67], [8.29, 8.51, 9.55]]}}, "density": {"method": "The volume that VASP's r²SCAN+rVV10 gave after the learned potential's quench.", "known_error": "It was 4% from the measured density (root mean square) in 45 oxide glasses and dense films.", "g_per_cm3": 4.03}, "thermal_conductivity": {"method": "Calculated by the harmonic theory of Allen and Feldman, in r²SCAN+rVV10 without spin, by our plane-wave PAW DFT code. That relaxed the cell's atoms again at its volume, to 0.003 eV/Å, and found its force constants by perturbation theory, at 500 eV and Γ. They were interpolated to 4×4×4 wavevectors, with the long-ranged forces of the Born charges. A mode's diffusivity sums its couplings to the others by the heat flux, and we gave that sum's delta function a Gaussian's standard deviation of 1.3 meV, which is four spacings of the lower half of the modes. The modes have Bose–Einstein statistics, and the structure is frozen at every temperature. Anharmonicity, the long free paths of sound waves, any electrons' heat and a film's interfaces are left out.", "known_error": "It usually reads low, and it failed its check on films. For about 55 bulk oxide glasses at room temperature, it gave a median 0.8 of the measured value, and 0.65 to 1.1 for eight in ten. About a quarter of those were measured as diffusivities, which we multiplied by our own heat capacities. For 19 oxide and nitride films the median was 0.8 too, but that range was 0.5 to 1.6, and it predicted the changes between one laboratory's films no better than assuming none. In–Zn and In–Ga–Zn oxides read 0.45 to 0.75, and no oxide of Hf or Zr could be checked. Other temperatures are nearly unchecked, and the cold values can be much lower still, as Si₃N₄'s was at 100 K.", "at_300_k_w_per_m_k": 0.719, "along_x_y_and_z_at_300_k_w_per_m_k": [0.607, 0.698, 0.852], "by_temperature_w_per_m_k": {"100 K": 0.423, "150 K": 0.544, "200 K": 0.622, "250 K": 0.677, "300 K": 0.719, "400 K": 0.776, "500 K": 0.812, "600 K": 0.834}}, "dielectric_response": {"method": "Perturbation theory in r²SCAN+rVV10 by our DFT code, on a shifted 2×2×2 mesh, with the ions' part from the harmonic modes at Γ. One soft mode can dominate that part in a cell.", "known_error": "These weren't themselves checked against measurements. In 356 oxide cells both constants were a median 2% above those of a method in VASP, whose static constant erred by about 25% against measured oxides. That one was 1.6 to 1.8 times too high for five of nine films with much La or Zr, and only 0.4 to 0.6 of the four highest measured constants, those of Nb₂O₅, SrTa₂O₆, LaLuO₃ and a bismuth borate.", "electronic_dielectric_constant": 3.14, "static_dielectric_constant": 8.14, "mean_born_charges_e": {"Ge": 3.58, "O": -1.97, "Si": 3.61, "Ta": 5.32, "Ti": 4.48}}, "run_times": ["r²SCAN+rVV10 relaxation, perturbation theory with a field and Allen–Feldman sums in our DFT code (96 atoms): 522 s on 16 vCPUs (AMD EPYC)."]}